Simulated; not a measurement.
{"formula": "CsTlGeO2Se", "space_group": "P-1", "property": "relaxed structure and formation energy", "method": {"name": "r²SCAN+rVV10", "program": "our DFT code"}, "notes": ["The values with spin–orbit coupling rest on a further run, with no atom moved. All the others leave it out. In our tests on six compounds, our DFT code and VASP differed by 0.01 eV per atom on average in the coupling's effect on the formation energy.", "The hull is built from a list of measured and predicted phases of these elements, in the same method. Most of those were relaxed by a learned potential and then loosely by DFT, which in a few left the potential's cell as it was.", "Without spin–orbit coupling, which lowers free atoms of Tl, Pb, Bi and Po, the cohesive energy is too high.", "A label such as O1 counts that element's sites, in the structure's order.", "Our list of phases has no other structure of this formula, so none was compared.", "The gap in r²SCAN+rVV10 is typically 20 to 30% too narrow, by our tests.", "With spin–orbit coupling a gap in r²SCAN+rVV10 is usually too narrow, so it needn't be nearer the real one than the gap without."], "values": {"formation_energy_eV_per_atom": -1.355, "energy_above_hull_meV_per_atom": 85, "cohesive_energy_eV_per_atom": 3.95, "band_gap_eV": 2.39, "gap_is_direct": false, "least_direct_gap_eV": 2.46, "density_g_per_cm3": 5.78, "volume_Å3_per_atom": 24.92, "magnetic_order": "none", "formation_energy_with_spin_orbit_eV_per_atom": -1.333, "band_gap_with_spin_orbit_eV": 2.23, "least_direct_gap_with_spin_orbit_eV": 2.27, "dimensions_of_bonding": 3, "is_polar": false, "nearest_neighbours_Å": {"Ge–O": 1.72, "Ge–Se": 2.29, "Tl–O": 2.48, "Cs–O": 3.07}, "neighbours": {"Cs": "5 O (4 at 3.07 to 3.21 and 1 at 3.74 Å), 2 Se at 3.59 and 3.79 Å and 1 Ge at 3.73 Å [1 more O at 3.95 Å]", "Tl": "1 O at 2.48 Å, 3 Se (1 at 3.24, 1 at 3.27 and 1 at 3.37 Å), 1 Ge at 3.29 Å and 1 Tl at 3.31 Å [TlOSe₃, all to one side, with angles of 72 to 172°; 1 more O at 3.39 Å]", "Ge": "3 O (1 at 1.72, 1 at 1.83 and 1 at 1.84 Å) and 1 Se at 2.29 Å [GeO₃Se tetrahedron, angles 88 to 116°]", "O1": "2 Ge at 1.83 and 1.84 Å (92° apart) and 2 Cs at 3.07 and 3.21 Å", "O2": "1 Ge at 1.72 Å, 1 Tl at 2.48 Å (Ge–O–Tl 102°) and 3 Cs (1 at 3.07, 1 at 3.19 and 1 at 3.74 Å)", "Se": "1 Ge at 2.29 Å, 3 Tl (1 at 3.24, 1 at 3.27 and 1 at 3.37 Å) and 2 Cs at 3.59 and 3.79 Å"}, "shortest_distances_of_other_pairs_Å": {"Ge–Ge": 2.65, "Cs–Cs": 3.87, "Cs–Tl": 3.99}, "lowest_mixture_of_other_formulas": [{"formula": "Cs2Ge4O9", "space_group": "P6_3/m", "share_of_atoms": 0.556, "formation_energy_eV_per_atom": -1.959, "structure_is_by_analogy": true}, {"formula": "Tl2Se", "space_group": "P3", "share_of_atoms": 0.222, "formation_energy_eV_per_atom": -0.424, "structure_is_by_analogy": true}, {"formula": "Cs4GeSe4", "space_group": "P-43n", "share_of_atoms": 0.167, "formation_energy_eV_per_atom": -1.231, "structure_is_by_analogy": true}, {"formula": "CsTlSe", "space_group": "C2/m", "share_of_atoms": 0.056, "formation_energy_eV_per_atom": -0.945, "structure_is_from": "our own calculations"}], "energy_above_that_mixture_meV_per_atom": 85}, "structure": {"cell": {"a": 6.626, "b": 6.779, "c": 8.153, "alpha": 84.17, "beta": 63.65, "gamma": 66.25}, "sites": [["Cs", "2i", 0.128, 0.1475, 0.095], ["Tl", "2i", 0.2814, 0.2471, 0.5701], ["Ge", "2i", 0.4358, 0.4583, 0.1742], ["O", "2i", 0.2907, 0.5253, 0.0168], ["O", "2i", 0.5092, 0.8039, 0.7701], ["Se", "2i", 0.2333, 0.716, 0.4172]], "relaxed_in": "r²SCAN+rVV10", "before_relaxation": {"source": "a calculated one from the Open Quantum Materials Database", "space_group": "P-1", "cell": {"a": 6.684, "b": 6.896, "c": 8.254, "alpha": 86.73, "beta": 66.7, "gamma": 65.31}, "sites": [["Cs", "2i", 0.1265, 0.1517, 0.0988], ["Tl", "2i", 0.3057, 0.2604, 0.5514], ["Ge", "2i", 0.4358, 0.4605, 0.1694], ["O", "2i", 0.2969, 0.5189, 0.0048], ["O", "2i", 0.4977, 0.8026, 0.7834], ["Se", "2i", 0.2183, 0.7235, 0.4145]]}}, "notes_on_the_results": {"notes": ["DFT reaches this structure both by itself and after a learned potential has taken the relaxation's first steps. No distortion of lower symmetry was looked for, except any that an order of spins or orbitals brings, so the crystal may be unstable against one.", "Through its 1 O and 3 Se, Tl shares edges with 2 Tl and 1 Ge, and corners with 2 Tl (Tl–Se–Tl 172°) and 2 Ge. Through its 3 O and 1 Se, Ge shares edges with 1 Tl and 1 Ge, and corners with 2 Tl. That count leaves out Cs.", "The formation energy is relative to bcc Cs, hcp Tl, diamond Ge, O₂ molecules and trigonal Se.", "No moments survive from a start with parallel spins.", "The band gap is indirect, from a point near k = (0.49, −0.12, 0.24) to a point near k = (0.41, 0.23, 0.36). The least direct gap lies at the zone-boundary point k = (0.5, 0, 0). Here k is in the reciprocal axes of the conventional cell."], "on_the_method": {"known_error": "On compounds with a large volume per atom in our tests, it missed measured formation enthalpies by 0.06 eV per atom and volumes by 1.7% on average. Its competing phases and elements may have used any of our builds. Put on one zero, their energies agreed within 0.13 meV per atom in nine of ten, but about one magnetic run in fifty ended in another state."}}, "run_times": {"relaxation_and_ground_state": ["The learned potential PET-MAD, first guess at the structure, which DFT may not use (12 atoms): 13 s on 4 vCPUs (AMD EPYC).", "Our DFT code, r²SCAN+rVV10 single point, 3 runs (12 atoms): from 10 s (140 k-points) to 14 s (36 k-points, spin-polarised) on 16 vCPUs (Intel Xeon), summing to 35 s.", "Our DFT code, r²SCAN+rVV10 single point (12 atoms, 3×3×3 k-mesh): 14 s on 4 vCPUs (Intel Xeon).", "Our DFT code, r²SCAN+rVV10 relaxation, 3 runs (12 atoms): from 14 s (3×3×3 k-mesh, 6 steps) to 18 s (32 k-points, 6 steps) on 16 vCPUs (Intel Xeon), summing to 48 s.", "Our DFT code, r²SCAN+rVV10 single point with band energies, 3 runs (12 atoms, 36 k-points): from 9 s (bands at 30 k-points) to 13 s (bands at 156 k-points) on 16 vCPUs (Intel Xeon), summing to 33 s.", "Our DFT code, r²SCAN+rVV10+SOC single point with band energies, 2 runs (12 atoms, 3×3×3 k-mesh): 19 s (with a search for the band edges over many further k-points) and 24 s (bands at 15 k-points) on 16 vCPUs (Intel Xeon).", "Together these used 44 vCPU-minutes."]}}